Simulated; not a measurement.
{"material": "amorphous Si₅₈N₃₃O₉ at 2.595 g/cm³", "nominal_atomic_percent": {"N": 33.0, "O": 9.0, "Si": 58.0}, "how_its_cells_were_made": "Learned potentials (NEPs) cooled 6 melts of about 100 atoms (starting temperature 3400 to 4100 K) at 6.3 to 24 K/ps, at the stated density. Of several coolings of each, the amorphous one of lowest energy was annealed by the learned potential PET-MAD. The amorphous ones were 6 from NEP89. VASP, in r²SCAN+rVV10 without spin, then relaxed each glass's atoms at 0 K. Springs hindered gas molecules from forming while it was hot. The density is an input. So fast a quench leaves far more dangling bonds than a real film has, and the composition may really crystallise or unmix.", "cell": "Number 3 of 6. One cell's values scatter about the glass's.", "atoms_in_the_cell": {"N": 32, "O": 9, "Si": 57}, "structure": {"method": "A learned potential's quench, last relaxed in r²SCAN+rVV10 by our DFT code.", "cubic_cell_side_angstrom": 11.196, "positions_angstrom": {"N": [[6.86, 9.28, 7.09], [8.26, 2.09, 5.01], [3.94, 7.81, 4.17], [0.02, 0.95, 5.32], [8.92, 8.06, 5.1], [5.94, 3.68, 3.57], [1.63, 1.3, 2.71], [1.06, 2.76, 7.21], [10.01, 1.92, 2.77], [4.4, 10.05, 5.72], [6.52, 6.53, 4.54], [6.07, 0.5, 5.83], [8.97, 10.8, 4.19], [8.9, 6.57, 2.92], [10.57, 3.65, 4.9], [6.82, 2.42, 7.58], [9.5, 8.69, 7.86], [0.25, 2.15, 0.34], [1.65, 1.09, 9.22], [8.11, 4.9, 5.25], [10.98, 9.73, 5.9], [2.1, 10.13, 4.24], [8.69, 0.13, 6.88], [0.66, 3.87, 2.4], [3.41, 3.48, 2.39], [9.43, 3.18, 7.3], [6.56, 9.22, 4.17], [2.33, 0.29, 6.47], [4.0, 1.68, 7.38], [10.86, 6.66, 6.53], [1.96, 3.27, 4.75], [3.94, 1.3, 4.23]], "O": [[8.05, 10.33, 9.38], [10.44, 0.14, 10.18], [3.73, 10.64, 2.18], [6.02, 11.04, 0.53], [8.72, 1.72, 9.4], [5.06, 1.67, 1.83], [3.55, 0.54, 11.05], [7.56, 0.97, 2.37], [10.98, 10.87, 1.5]], "Si": [[6.57, 4.47, 2.09], [3.1, 4.12, 0.75], [6.08, 10.0, 5.68], [5.16, 8.3, 9.98], [0.17, 1.7, 9.89], [2.26, 1.51, 7.63], [3.19, 9.06, 5.12], [8.89, 8.04, 1.91], [3.17, 6.38, 3.53], [0.11, 1.23, 1.86], [2.59, 4.81, 5.29], [1.38, 6.3, 6.72], [10.7, 7.84, 0.08], [6.93, 7.8, 0.34], [8.26, 6.54, 4.56], [10.17, 8.24, 6.3], [4.66, 2.53, 3.18], [10.95, 3.4, 8.17], [0.7, 3.84, 0.66], [4.1, 6.15, 9.67], [4.56, 0.31, 1.09], [8.3, 9.92, 7.8], [7.42, 1.29, 6.33], [0.58, 2.59, 5.55], [4.66, 4.66, 6.41], [6.36, 4.82, 4.87], [7.54, 6.71, 9.55], [2.3, 11.04, 10.24], [1.96, 2.97, 3.09], [4.44, 6.7, 7.4], [6.25, 7.91, 7.98], [1.12, 10.79, 5.53], [2.95, 9.01, 9.36], [8.87, 5.02, 2.14], [3.26, 6.41, 1.2], [8.31, 9.24, 3.9], [10.04, 5.27, 0.1], [1.98, 7.28, 10.61], [0.26, 10.21, 0.06], [10.35, 3.59, 3.18], [8.67, 1.17, 3.55], [5.11, 2.89, 7.88], [8.71, 0.35, 10.24], [4.18, 0.6, 5.92], [4.64, 3.85, 10.11], [9.89, 11.09, 5.64], [5.54, 6.58, 1.72], [7.21, 0.99, 0.78], [5.65, 7.77, 3.73], [8.18, 2.96, 8.47], [9.68, 7.56, 9.19], [6.59, 3.27, 0.13], [8.12, 4.54, 10.11], [2.63, 8.14, 7.14], [10.97, 5.85, 8.2], [9.05, 3.53, 5.64], [2.84, 0.22, 3.34]]}}, "density": {"method": "It's an input.", "g_per_cm3": 2.59}, "pressure": {"method": "The static pressure at that density, in r²SCAN+rVV10 by our DFT code.", "known_error": "It was within 1.5 GPa of VASP's in 19 films. It depends on the quench, and isn't a prediction of a deposited film's stress.", "gpa": -0.3}, "thermal_conductivity": {"method": "Calculated by the harmonic theory of Allen and Feldman, in r²SCAN+rVV10 without spin, by our plane-wave PAW DFT code. That relaxed the cell's atoms again at its volume, to 0.003 eV/Å, and found its force constants by perturbation theory, at 500 eV and the k-point (¼, ¼, ¼). They were interpolated to 4×4×4 wavevectors. The long-ranged forces of the Born charges are left out in this cell, and the levels there are smeared by 0.05 eV. A mode's diffusivity sums its couplings to the others by the heat flux, and we gave that sum's delta function a Gaussian's standard deviation of 1.5 meV, which is four spacings of the lower half of the modes. The modes have Bose–Einstein statistics, and the structure is frozen at every temperature. Anharmonicity, the long free paths of sound waves, any electrons' heat and a film's interfaces are left out.", "known_error": "It failed its check, and can read far too low. For 17 films of silicon nitride, silicon and carbon at room temperature, it gave a median 0.7 of the measured value, and 0.4 to 1.0 for eight in ten. It told them apart no better than one constant does. Hydrogenated silicon came out at a third of the measured value, and a bulk diamond-like carbon at under a tenth. Three carbon films read 0.8 to 1.5 at room temperature, and 0.4 to 0.9 at 100 K.", "cautions": ["Some of these results are doubtful; see the notes after them."], "at_300_k_w_per_m_k": 0.891, "along_x_y_and_z_at_300_k_w_per_m_k": [1.02, 0.829, 0.82], "by_temperature_w_per_m_k": {"100 K": 0.414, "150 K": 0.61, "200 K": 0.742, "250 K": 0.83, "300 K": 0.891, "400 K": 0.965, "500 K": 1.01, "600 K": 1.03}, "notes_on_the_results": {"cautions": ["In this cell, halving or doubling the Gaussian changes the value at 100 K by 13%.", "Its response to a field was very uneven, or off by over 10% by the program's estimate, so it was run again without the field."]}}, "run_times": ["r²SCAN+rVV10 relaxation, perturbation theory with a field and Allen–Feldman sums in our DFT code (98 atoms): 746 s on 16 vCPUs (AMD EPYC).", "r²SCAN+rVV10 relaxation, perturbation theory and Allen–Feldman sums in our DFT code (98 atoms): 506 s on 16 vCPUs (AMD EPYC)."]}